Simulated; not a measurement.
{"material": "amorphous La₅₈Si₄₂ oxide", "nominal_atomic_percent": {"La": 21.4, "O": 63.1, "Si": 15.5}, "how_its_cells_were_made": "The learned potential PET-MAD-S 1.6 cooled 6 melts of about 102 atoms (starting temperature 3800 to 4100 K) at 84 to 90 K/ps, with its pressure corrected to DFT's, to 45% of their starting temperature, and then to 300 K in a few ps. VASP, in r²SCAN+rVV10 without spin, then relaxed each glass's atoms and volume at 0 K. Springs kept the hot anions from pairing. So fast a quench leaves more disorder than a real glass has, and the composition may really crystallise or unmix.", "cell": "Number 6 of 6. One cell's values scatter about the glass's.", "atoms_in_the_cell": {"La": 22, "O": 63, "Si": 15}, "structure": {"method": "A learned potential's quench, last relaxed in r²SCAN+rVV10 by our DFT code.", "cubic_cell_side_angstrom": 11.332, "positions_angstrom": {"La": [[3.95, 4.91, 6.06], [8.94, 10.7, 4.09], [7.63, 6.37, 11.15], [6.18, 3.06, 9.23], [1.19, 6.68, 7.88], [6.55, 9.58, 1.33], [7.71, 10.81, 8.86], [2.28, 2.99, 9.15], [7.39, 7.23, 4.28], [6.88, 2.77, 5.32], [4.35, 0.42, 7.16], [4.76, 8.26, 8.76], [11.3, 10.99, 6.95], [1.32, 6.74, 0.62], [4.62, 6.44, 2.23], [4.29, 1.05, 0.38], [1.72, 10.48, 3.35], [9.14, 3.85, 2.16], [0.26, 1.13, 0.2], [2.19, 3.55, 2.32], [10.21, 9.07, 10.46], [10.08, 5.06, 5.6]], "O": [[0.78, 1.47, 2.75], [11.22, 10.38, 4.73], [0.28, 7.6, 2.99], [9.57, 1.68, 3.69], [5.25, 6.65, 10.78], [7.86, 8.77, 10.71], [0.38, 1.82, 5.39], [2.21, 4.69, 7.52], [2.24, 5.93, 3.06], [2.44, 10.92, 1.03], [6.67, 9.66, 3.87], [2.32, 2.27, 0.27], [2.63, 0.46, 5.06], [7.54, 5.45, 6.23], [9.4, 11.19, 10.74], [3.11, 10.07, 8.41], [7.35, 5.11, 8.98], [2.37, 8.24, 4.38], [0.69, 9.01, 8.49], [4.37, 1.53, 9.37], [5.81, 0.57, 5.08], [5.23, 3.1, 6.89], [0.84, 6.32, 5.36], [3.3, 7.7, 6.76], [7.61, 7.51, 7.95], [11.08, 9.74, 1.57], [5.39, 6.22, 7.59], [2.0, 9.03, 10.67], [2.66, 3.15, 4.81], [0.3, 4.56, 0.99], [10.12, 6.84, 7.36], [2.22, 1.71, 7.19], [3.25, 5.34, 0.6], [8.97, 0.32, 6.27], [4.25, 4.3, 9.76], [4.57, 2.85, 1.88], [6.51, 4.64, 1.3], [0.05, 3.17, 10.11], [4.77, 7.15, 4.61], [9.05, 8.57, 2.95], [5.36, 4.54, 3.73], [9.31, 4.7, 11.18], [0.15, 5.86, 10.03], [8.11, 11.2, 1.75], [11.16, 3.74, 3.68], [2.9, 6.66, 9.71], [4.37, 9.72, 5.22], [7.08, 2.72, 2.97], [1.03, 11.3, 9.62], [10.25, 1.31, 8.19], [9.12, 3.03, 6.3], [8.85, 5.48, 3.8], [8.74, 8.47, 5.73], [5.82, 10.14, 8.02], [6.65, 7.4, 1.93], [7.02, 0.98, 10.93], [4.68, 10.86, 2.74], [10.19, 7.42, 0.83], [9.45, 9.36, 8.12], [3.07, 8.32, 1.57], [9.38, 1.99, 0.74], [7.56, 1.7, 7.87], [4.53, 9.82, 11.17]], "Si": [[5.38, 10.61, 4.18], [3.76, 8.2, 5.31], [5.88, 3.64, 2.43], [2.04, 1.88, 5.58], [3.96, 5.69, 10.48], [10.89, 4.54, 10.82], [11.09, 2.12, 3.89], [6.99, 5.98, 7.66], [9.03, 8.04, 7.24], [1.78, 9.92, 9.27], [10.4, 8.37, 2.15], [9.07, 1.69, 7.19], [3.08, 9.52, 0.5], [1.39, 6.95, 4.0], [8.42, 0.74, 0.43]]}}, "density": {"method": "The volume that VASP's r²SCAN+rVV10 gave after the learned potential's quench.", "known_error": "It was 4% from the measured density (root mean square) in 45 oxide glasses and dense films.", "g_per_cm3": 5.12}, "thermal_conductivity": {"method": "Calculated by the harmonic theory of Allen and Feldman, in r²SCAN+rVV10 without spin, by our plane-wave PAW DFT code. That relaxed the cell's atoms again at its volume, to 0.003 eV/Å, and found its force constants by perturbation theory, at 500 eV and Γ. They were interpolated to 4×4×4 wavevectors, with the long-ranged forces of the Born charges. A mode's diffusivity sums its couplings to the others by the heat flux, and we gave that sum's delta function a Gaussian's standard deviation of 1 meV, which is four spacings of the lower half of the modes. The modes have Bose–Einstein statistics, and the structure is frozen at every temperature. Anharmonicity, the long free paths of sound waves, any electrons' heat and a film's interfaces are left out.", "known_error": "It usually reads low, and it failed its check on films. For about 55 bulk oxide glasses at room temperature, it gave a median 0.8 of the measured value, and 0.65 to 1.1 for eight in ten. About a quarter of those were measured as diffusivities, which we multiplied by our own heat capacities. For 19 oxide and nitride films the median was 0.8 too, but that range was 0.5 to 1.6, and it predicted the changes between one laboratory's films no better than assuming none. In–Zn and In–Ga–Zn oxides read 0.45 to 0.75, and no oxide of Hf or Zr could be checked. Other temperatures are nearly unchecked, and the cold values can be much lower still, as Si₃N₄'s was at 100 K.", "cautions": ["Some of these results are doubtful; see the notes after them."], "at_300_k_w_per_m_k": 0.658, "along_x_y_and_z_at_300_k_w_per_m_k": [0.672, 0.65, 0.651], "by_temperature_w_per_m_k": {"100 K": 0.382, "150 K": 0.494, "200 K": 0.569, "250 K": 0.621, "300 K": 0.658, "400 K": 0.705, "500 K": 0.733, "600 K": 0.751}, "notes_on_the_results": {"cautions": ["In this cell, some interpolated modes away from Γ are imaginary, and are left out."]}}, "dielectric_response": {"method": "Perturbation theory in r²SCAN+rVV10 by our DFT code, on a shifted 2×2×2 mesh, with the ions' part from the harmonic modes at Γ. One soft mode can dominate that part in a cell.", "known_error": "These weren't themselves checked against measurements. In 356 oxide cells both constants were a median 2% above those of a method in VASP, whose static constant erred by about 25% against measured oxides. That one was 1.6 to 1.8 times too high for five of nine films with much La or Zr, and only 0.4 to 0.6 of the four highest measured constants, those of Nb₂O₅, SrTa₂O₆, LaLuO₃ and a bismuth borate.", "electronic_dielectric_constant": 3.52, "static_dielectric_constant": 16.1, "mean_born_charges_e": {"La": 4.05, "O": -2.17, "Si": 3.17}}, "run_times": ["r²SCAN+rVV10 relaxation, perturbation theory with a field and Allen–Feldman sums in our DFT code (100 atoms): 591 s on 16 vCPUs (AMD EPYC)."]}